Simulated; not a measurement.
{"material": "amorphous SiO₂/largely crystalline HfO₂ with an oxide layer of Eu, at 3.6×10¹⁴ cations/cm²", "family": "thinner and thicker dipole layers between amorphous silica and largely crystalline hafnia", "design": {"dopant": "Eu", "codopant": null, "share": 50, "cations": 4}, "added_cations_1e14_per_cm2": {"Eu": 3.63}, "method": "Learned potentials made this structure. NEP89 quenched the two films, and PET-MAD relaxed them, and then, with every mass set to 25 u, melted the middle of the stack at 5000 K, held it at 3200 K for 4.5 ps, cooled it to 1400 K in 9 ps and then to 100 K, and relaxed it. r²SCAN in VASP at 420 eV (PAW, Γ point, dipole correction) then relaxed it for up to 12 steps, towards 0.12 eV/Å. Atoms tagged 0 stayed where the potentials put them, and those tagged 2 moved as one body. A threshold shift is the vacuum step of a blank, which is the same stack with a layer of HfO₂, less this stack's. The learned potential is poor for open 4f shells, so it melted Y in place of Eu, and only the DFT relaxation tells the two apart. There Eu is trivalent, with its 4f electrons held in the core, so their levels are left out of the gap. Our DFT code has no PAW file of Eu, Gd or Yb with 4f in the core, so VASP calculated these cells. The undoped ones are our DFT code's. The blank's layer has as many cations as this one. What HSE06 adds to the blank is taken from a blank with eight. No cell was tested for whether bonds still join the silica to the hafnia.", "check_against_measurements": "At this dose the method failed its check. With La, Al and Y, mean shifts from the blank were 0.165 V off, where predicting no shift gives 0.166, though the three came out in the measured order. From the stack with no layer, which wasn't the check's zero, they were 0.05 V off. The measured values were interpolated or scaled from other doses, and the other elements and quantities are unchecked at this one. No measured shift was compared for Eu.", "limits": "There is no silicon channel, gate metal or fixed charge, and the layer was put at the interface by hand. The potentials have no explicit long-range electrostatics. PET-MAD's energies favour large dipoles more than r²SCAN's do, so it probably exaggerates differences between layers. The slab's free faces can set its gap. The melt's height is fixed by an assumed volume for each oxide, which the added thickness mostly repeats.", "note": "This is one small glass. Its step scatters from glass to glass by 0.6 to 1.2 V, depending on the layer, so only the mean of many is a prediction. A state's shares are of its weight inside VASP's PAW spheres, and another division would give other shares.", "zero_of_the_shifts": "The blank only adds HfO₂ to HfO₂, which should shift nothing, yet its vacuum step lies 0.21 ± 0.05 V from that of the stack with no layer, for an unknown cause. So the zero of these shifts is unsure by about that much, and those from the blank were mostly more negative than the measured ones.", "threshold_shift_of_all_cells_V": {"mean": -0.26, "standard_error": 0.078, "cells": 127, "mean_from_the_stack_with_no_layer": -0.049}, "r2SCAN": {"vacuum_step_hafnia_less_silica_eV": -1.975, "slab_gap_eV": 3.853, "highest_filled_state_shares": {"Si": 0.0, "O": 0.88, "Hf": 0.09, "Eu": 0.03}, "lowest_empty_state_shares": {"Si": 0.0, "O": 0.14, "Hf": 0.86, "Eu": 0.01}, "threshold_shift_V": 0.017, "largest_force_left_eV_per_angstrom": 0.103, "dopants": {"Eu": {"effective_coordination_number": 5.13, "oxygen_bond_angstrom": 2.301, "share_of_its_oxygens_on_Si": 0.32, "share_of_its_oxygens_on_Hf": 0.74}}, "Si_O_Si_bridges": 42, "oxygens_on_one_Si": 12, "O_O_bonds": 0}, "structure_from_the_learned_potentials": {"cell_angstrom": [10.5, 10.5, 28.0], "elements": "Si Si Si O Si O Si O O O O Si Si Si Si O O Si O Si Si O O Si O Si O O Si O O Si O Si O Si Si O Si Si Si O O O O O O O O Si O O O O Si O O O O O O O O O O O O O O O O O O Hf Hf O O O O O O O O O Hf O O O O O O O O Hf O O O Hf O Hf O O Hf O Hf Hf Hf O O O Hf O O Hf Hf O O Hf O O Hf Hf O O O Hf Hf O O Hf Hf O Hf O O O O Hf Hf O O Hf O O Eu Eu O O O Eu O Eu O O", "tags": "1011110001110111010111011010011010000100011100000101010010010000010101112111121121112221222121112212112211222222221122221121211112112121121212211111111111", "positions_angstrom": [[2.72, 7.366, 11.331], [4.583, 10.281, 6.296], [4.012, 6.255, 13.646], [7.629, 3.292, 12.841], [9.916, 10.401, 10.915], [8.291, 3.964, 10.292], [7.96, 3.932, 8.682], [3.571, 0.845, 5.538], [2.392, 4.998, 7.8], [1.37, 7.006, 12.213], [6.038, 6.866, 9.869], [7.193, 7.076, 11.024], [2.43, 1.911, 6.055], [3.281, 3.214, 13.004], [5.115, 2.482, 10.717], [3.192, 0.668, 10.063], [4.439, 0.126, 7.899], [1.06, 6.766, 13.795], [9.932, 1.533, 7.554], [7.286, 4.242, 11.568], [8.093, 3.107, 14.409], [7.161, 5.789, 12.043], [4.771, 2.489, 9.076], [2.356, 10.471, 11.209], [5.967, 1.228, 11.228], [3.667, 1.329, 8.7], [3.024, 6.489, 9.997], [2.744, 3.464, 5.626], [8.448, 7.494, 6.853], [3.989, 7.203, 12.332], [0.866, 0.651, 11.028], [3.612, 7.319, 6.583], [5.381, 10.288, 13.933], [7.721, 10.218, 6.114], [0.664, 5.128, 5.934], [2.115, 6.365, 8.631], [6.062, 6.389, 8.321], [8.092, 4.538, 15.162], [2.249, 4.91, 6.175], [8.604, 1.15, 8.408], [9.87, 1.815, 5.95], [3.712, 2.7, 11.54], [10.192, 8.91, 10.377], [5.327, 6.527, 14.544], [9.361, 3.34, 5.613], [0.924, 1.578, 5.485], [7.606, 2.42, 8.223], [9.434, 7.773, 8.13], [8.337, 8.736, 5.812], [9.894, 7.491, 9.615], [4.711, 6.505, 7.461], [2.493, 0.285, 12.8], [7.852, 10.403, 7.727], [6.96, 2.224, 15.239], [9.651, 4.77, 6.356], [9.295, 4.494, 7.929], [0.664, 6.522, 9.371], [6.132, 10.405, 5.769], [3.072, 6.178, 5.527], [3.84, 4.72, 13.228], [4.128, 8.732, 5.997], [7.008, 7.414, 7.546], [8.808, 6.131, 6.022], [6.715, 4.896, 8.311], [2.352, 7.602, 7.592], [9.432, 0.161, 12.449], [8.712, 0.802, 5.371], [5.844, 3.893, 10.973], [2.51, 1.845, 7.682], [8.954, 0.747, 9.93], [8.681, 6.812, 10.385], [0.176, 5.53, 14.172], [8.652, 1.596, 22.556], [4.764, 6.838, 18.527], [8.781, 10.281, 18.437], [4.337, 4.966, 18.983], [1.648, 3.037, 13.03], [8.622, 3.347, 20.601], [2.219, 1.428, 18.375], [9.911, 10.386, 16.73], [0.967, 8.582, 22.629], [3.455, 8.98, 15.009], [9.679, 2.959, 16.862], [9.36, 5.104, 18.729], [4.776, 5.084, 21.086], [8.655, 8.588, 22.565], [8.619, 10.336, 20.609], [1.452, 1.049, 15.176], [5.896, 3.338, 20.789], [3.406, 1.589, 22.568], [8.625, 6.846, 20.6], [4.668, 0.29, 16.608], [0.652, 6.841, 20.8], [3.309, 3.282, 18.294], [4.138, 7.166, 16.772], [6.592, 6.459, 17.844], [3.407, 8.58, 22.556], [7.366, 6.838, 22.182], [2.594, 6.564, 14.465], [10.032, 5.092, 21.087], [3.944, 2.342, 14.179], [7.067, 8.512, 11.682], [7.36, 3.342, 22.182], [3.373, 6.818, 20.608], [8.514, 6.971, 18.374], [3.583, 10.405, 18.419], [10.032, 8.587, 21.099], [3.366, 10.341, 20.611], [3.367, 3.329, 20.602], [3.405, 5.075, 22.562], [10.032, 1.59, 21.094], [0.965, 1.59, 22.624], [0.962, 5.09, 22.62], [7.363, 10.34, 22.19], [2.253, 7.866, 16.272], [1.688, 3.504, 17.114], [0.644, 3.34, 20.803], [2.117, 10.336, 22.199], [6.216, 8.585, 22.613], [0.645, 10.337, 20.816], [8.577, 3.158, 18.487], [9.225, 8.714, 15.699], [6.211, 5.089, 22.611], [7.747, 9.064, 14.549], [8.652, 5.096, 22.552], [0.713, 1.656, 17.036], [5.955, 1.912, 16.986], [9.951, 1.507, 18.942], [6.908, 3.691, 17.671], [2.115, 6.832, 22.192], [3.611, 0.407, 14.539], [4.696, 1.712, 18.87], [4.775, 1.589, 21.091], [9.694, 8.52, 19.017], [6.213, 1.595, 22.615], [7.429, 1.261, 18.214], [4.759, 8.777, 19.013], [4.783, 8.584, 21.089], [0.563, 1.469, 13.403], [5.891, 10.339, 20.805], [7.76, 8.896, 17.325], [2.116, 3.336, 22.19], [5.898, 6.834, 20.791], [2.188, 9.338, 17.591], [7.053, 10.416, 12.565], [10.493, 4.994, 16.252], [9.151, 6.867, 16.5], [2.527, 8.911, 10.915], [9.521, 2.328, 14.254], [5.652, 8.672, 15.379], [1.345, 6.402, 17.103], [6.173, 4.975, 16.045], [4.571, 3.395, 16.737], [0.564, 8.099, 14.725]]}, "structure_after_r2SCAN": {"cell_angstrom": [10.5, 10.5, 28.0], "elements": "Si Si Si O Si O Si O O O O Si Si Si Si O O Si O Si Si O O Si O Si O O Si O O Si O Si O Si Si O Si Si Si O O O O O O O O Si O O O O Si O O O O O O O O O O O O O O O O O O Hf Hf O O O O O O O O O Hf O O O O O O O O Hf O O O Hf O Hf O O Hf O Hf Hf Hf O O O Hf O O Hf Hf O O Hf O O Hf Hf O O O Hf Hf O O Hf Hf O Hf O O O O Hf Hf O O Hf O O Eu Eu O O O Eu O Eu O O", "tags": "1011110001110111010111011010011010000100011100000101010010010000010101112111121121112221222121112212112211222222221122221121211112112121121212211111111111", "positions_angstrom": [[2.771, 7.324, 11.283], [4.583, 10.281, 6.296], [4.037, 6.17, 13.618], [7.627, 3.232, 12.82], [9.943, 10.363, 10.896], [8.292, 3.948, 10.291], [7.96, 3.932, 8.682], [3.571, 0.845, 5.538], [2.392, 4.998, 7.8], [1.4, 7.01, 12.136], [6.03, 6.836, 9.875], [7.196, 7.042, 11.015], [2.43, 1.911, 6.055], [3.324, 3.112, 13.043], [5.102, 2.497, 10.705], [3.202, 0.678, 10.066], [4.439, 0.126, 7.899], [1.06, 6.706, 13.692], [9.932, 1.533, 7.554], [7.296, 4.221, 11.566], [8.119, 3.0, 14.369], [7.181, 5.766, 12.054], [4.771, 2.489, 9.076], [2.394, 10.414, 11.182], [5.936, 1.232, 11.207], [3.667, 1.329, 8.7], [3.057, 6.442, 9.962], [2.744, 3.464, 5.626], [8.448, 7.494, 6.853], [4.021, 7.072, 12.281], [0.902, 0.595, 11.022], [3.612, 7.319, 6.583], [5.425, 10.19, 13.967], [7.721, 10.218, 6.114], [0.664, 5.128, 5.934], [2.115, 6.365, 8.631], [6.062, 6.389, 8.321], [8.127, 4.42, 15.146], [2.249, 4.91, 6.175], [8.604, 1.15, 8.408], [9.87, 1.815, 5.95], [3.704, 2.713, 11.535], [10.212, 8.874, 10.372], [5.352, 6.482, 14.495], [9.361, 3.34, 5.613], [0.924, 1.578, 5.485], [7.606, 2.42, 8.223], [9.434, 7.773, 8.13], [8.337, 8.736, 5.812], [9.892, 7.463, 9.608], [4.711, 6.505, 7.461], [2.526, 0.185, 12.778], [7.852, 10.403, 7.727], [6.968, 2.125, 15.194], [9.651, 4.77, 6.356], [9.295, 4.494, 7.929], [0.672, 6.511, 9.374], [6.132, 10.405, 5.769], [3.072, 6.178, 5.527], [3.944, 4.587, 13.367], [4.128, 8.732, 5.997], [7.008, 7.414, 7.546], [8.808, 6.131, 6.022], [6.715, 4.896, 8.311], [2.352, 7.602, 7.592], [9.491, 0.093, 12.444], [8.712, 0.802, 5.371], [5.843, 3.896, 10.984], [2.51, 1.845, 7.682], [8.976, 0.73, 9.93], [8.678, 6.777, 10.367], [0.138, 5.479, 13.994], [8.61, 1.419, 22.449], [4.771, 6.658, 18.444], [8.759, 10.115, 18.347], [4.326, 4.793, 18.888], [1.69, 2.949, 13.101], [8.58, 3.17, 20.495], [2.225, 1.26, 18.307], [9.914, 10.237, 16.668], [0.926, 8.405, 22.523], [3.49, 8.828, 14.969], [9.674, 2.752, 16.794], [9.336, 4.932, 18.643], [4.735, 4.907, 20.979], [8.614, 8.412, 22.459], [8.578, 10.158, 20.503], [1.458, 0.897, 15.133], [5.855, 3.161, 20.683], [3.365, 1.412, 22.461], [8.583, 6.669, 20.493], [4.674, 0.134, 16.574], [0.61, 6.664, 20.694], [3.288, 3.105, 18.227], [4.091, 6.92, 16.713], [6.592, 6.32, 17.744], [3.366, 8.402, 22.449], [7.324, 6.66, 22.075], [2.58, 6.453, 14.38], [9.99, 4.916, 20.98], [3.998, 2.165, 14.15], [7.077, 8.493, 11.635], [7.319, 3.165, 22.075], [3.331, 6.641, 20.501], [8.517, 6.786, 18.262], [3.57, 10.238, 18.335], [9.99, 8.41, 20.992], [3.325, 10.164, 20.504], [3.326, 3.152, 20.495], [3.364, 4.898, 22.455], [9.991, 1.413, 20.987], [0.924, 1.413, 22.517], [0.921, 4.913, 22.513], [7.322, 10.162, 22.083], [2.271, 7.712, 16.197], [1.682, 3.317, 17.051], [0.603, 3.163, 20.697], [2.075, 10.159, 22.092], [6.175, 8.408, 22.507], [0.604, 10.16, 20.709], [8.57, 2.986, 18.39], [9.274, 8.58, 15.624], [6.17, 4.912, 22.504], [7.832, 8.922, 14.466], [8.611, 4.92, 22.446], [0.712, 1.472, 16.988], [5.951, 1.764, 16.943], [9.937, 1.328, 18.868], [6.885, 3.519, 17.619], [2.074, 6.655, 22.086], [3.627, 0.244, 14.518], [4.688, 1.538, 18.802], [4.734, 1.412, 20.985], [9.649, 8.351, 18.924], [6.172, 1.418, 22.508], [7.428, 1.099, 18.139], [4.716, 8.594, 18.915], [4.742, 8.406, 20.982], [0.605, 1.367, 13.371], [5.85, 10.162, 20.698], [7.739, 8.766, 17.216], [2.074, 3.159, 22.084], [5.856, 6.657, 20.684], [2.179, 9.203, 17.488], [7.071, 10.422, 12.535], [10.493, 4.81, 16.085], [9.169, 6.742, 16.416], [2.627, 8.869, 10.855], [9.553, 2.243, 14.195], [5.765, 8.556, 15.429], [1.314, 6.276, 17.001], [6.092, 4.793, 15.92], [4.535, 3.185, 16.679], [0.593, 8.018, 14.656]]}, "run_times": ["melt and quench of 2 cells with the learned potential PET-MAD, 64 runs (154 atoms): 1,886 to 5,614 s each on 4 vCPUs (AMD EPYC, Intel Xeon).", "r²SCAN relaxation in VASP, 127 runs (154 atoms): 874 to 3,984 s each on 16 vCPUs (AMD EPYC, Intel Xeon).", "HSE06 single point in VASP, 4 runs (154 atoms): 1,485 to 1,872 s each on 16 vCPUs (AMD EPYC, Intel Xeon)."]}